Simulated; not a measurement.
{"formula": "BiCu3S3", "space_group": "P2_12_12_1", "property": "point defect", "of": {"defect": "Mg on Cu's site", "site": ["Cu", "4a", 0.0645, 0.1734, 0.5962]}, "method": {"name": "HSE06 supercell at one k-point, with the atoms held where r²SCAN left them after a search in PBEsol, and corrected for its size", "program": "VASP 6.6.1, with our DFT code for the band gap and the permittivities, and pydefect 0.10.1 for the correction"}, "notes": ["This Mg has its usual valence at a charge of +1, so at −1 the last electrons may be trapped on the host's atoms beside it, or lie in its own 3s shell. Only the nearest neighbours are listed, so longer bonds may be left out.", "The remaining notes are on the crystal's structure and ground state.", "r²SCAN puts Cu's and Ag's filled d levels too high, so such a compound's gap is typically 0.6 to 1.1 eV too narrow, and can close.", "With spin–orbit coupling a gap in r²SCAN is usually too narrow, so it needn't be nearer the real one than the gap without."], "caution": "The crystal's structure or ground state is in some doubt; see the notes after the results.", "values": {"host_band_gap_eV": 1.71, "stable_charges": [1, -1], "transition_levels": [{"charges": "+1/-1", "above_valence_band_eV": 1.47, "below_conduction_band_eV": 0.23}]}, "structure": {"cell": {"a": 6.659, "b": 7.73, "c": 10.46}, "sites": [["Bi", "4a", 0.1232, 0.1961, 0.263], ["Cu", "4a", 0.0256, 0.5599, 0.5417], ["Cu", "4a", 0.0645, 0.1734, 0.5962], ["Cu", "4a", 0.1282, 0.3637, 0.9145], ["S", "4a", 0.0932, 0.8088, 0.4271], ["S", "4a", 0.1019, 0.8271, 0.0585], ["S", "4a", 0.118, 0.5514, 0.7491]], "relaxed_in": "r²SCAN", "starting_structure": "a measured one from the Crystallography Open Database"}, "ground_state": {"method": "r²SCAN", "program": "our DFT code", "energy_above_hull_meV_per_atom": 12, "magnetic_order": "none"}, "notes_on_the_results": {"notes": ["Charges from +1 to −1 were calculated, in a supercell of 56 atoms whose images lie 10.2 Å apart. There, at one mean-value k-point, away from Γ, VASP relaxed 13 defect structures with PBEsol, and then, with r²SCAN, the best at each charge that the defect held. A relaxation stops, often at its first step in the second functional, once it is predicted to gain under 4 meV more in the first or 8 meV in the second, and that gain is counted. One that runs out of steps may have up to 50 meV left. The size correction (after Kumagai and Oba) uses a static permittivity of 12.9 to 15.9 by axis. Of three sites it is on the one that is lowest at a charge of +1, by 0.15 and 0.26 eV in PBEsol. Its other charges were started only there, and on another site its levels may differ.", "VASP then ran HSE06 on three of the defect's structures and on the perfect cell, with the atoms held. Those are the states that were stable in r²SCAN or might become so, and the hybrid hasn't tested any other charge. The valence-band top is the perfect cell's highest level, moved by r²SCAN's step from its k-point to the true top, and the gap of 1.7 eV is HSE06's by our DFT code. These values leave out spin–orbit coupling, which narrows the ground state's gap by 0.38 eV.", "As the Fermi level rises through the gap, the defect's charge goes from +1 to −1. (+1/−1) lies 1.47 eV above the valence-band top and 0.23 eV below the conduction-band bottom. It takes more than one electron at once (negative U), and there the charge 0 lies 0.17 eV higher by a hydrogen-like estimate.", "Counting from the valence-band top, the study from r²SCAN's energies, in the same gap, has (+1/−1) at 1.49 eV.", "At a charge of +1, it has 4 S at 2.40 to 2.57 Å and 1 Cu at 2.83 Å, where Cu had 3 S at 2.23 to 2.29 Å and 1 Cu at 2.72 Å (of which 1 Cu is now 3.36 Å away), and lies 0.6 Å off the site. At a charge of −1, it has 4 S at 2.37 to 2.57 Å and 1 Cu at 2.83 Å, where Cu had 3 S at 2.23 to 2.29 Å and 1 Cu at 2.72 Å, and lies 1.0 Å off the site, and one Bi atom has moved 0.8 Å away from the defect's site.", "The remaining notes are on the crystal's structure and ground state.", "The ground state's band edges weren't searched for again with spin–orbit coupling, so its gap with that may be too wide."], "on_the_method": {"known_error": "Twenty donors' levels were 0.13 eV from measured ones on average, but the eight deeper than 0.1 eV were 0.3 off and the worst 1.2."}}, "run_times": {"this_property": ["Our DFT code, r²SCAN single point (28 atoms, 24 k-points): 42 s on 4 vCPUs (AMD EPYC).", "Our DFT code, HSE06 single point with band energies (28 atoms, 36 k-points, bands at 4 k-points): 11 min on 32 vCPUs (Intel Xeon).", "Our DFT code, r²SCAN single point with band energies (28 atoms, 54 k-points, bands at 4 k-points): 18 s on 16 vCPUs (Intel Xeon).", "Our DFT code, r²SCAN DFPT Γ-point phonons, permittivity and Born charges with their ground state (28 atoms, 54 k-points, further k-points of its own for the field's response): 6.0 min on 16 vCPUs (AMD EPYC).", "pydefect, finite-size charge corrections, 14 runs: 2 to 3 s each on 4 vCPUs (AMD EPYC), summing to 32 s.", "Its runs, timed or not, include those on the perfect crystal, and the semilocal search for the defect's structures."]}}